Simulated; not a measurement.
{"formula": "TbTiGe", "space_group": "P4/nmm", "property": "optical response and colour of a metal", "method": {"name": "r²SCAN", "program": "our DFT code", "known_error": "In our tests on 21 metals, its reflectance near 633 nm missed the measured one by 4 percentage points in the median, but by 19 to 28 in copper, TiN and AuAl₂, and in an earlier test by 38 in VN."}, "notes": ["The spectrum is that of independent particles, without local fields or spin–orbit coupling. The free electrons' damping isn't calculated, but taken as 0.1 eV. The transitions between bands are smeared by 0.1 eV, and their lifetimes, which would smooth peaks and dips, are left out.", "A reflectance is a flat surface's at normal incidence, and the colour is that of its mirror reflection in daylight. They and ε are means over polarisations. The film is free-standing and has that mean ε, and the sunlight is AM1.5G. The sphere is far smaller than the wavelength, and a value for a range is a mean over photon energy. The dip is the lowest clear local minimum from 390 to 750 nm, and its place is only rough.", "These are the figures of the magnetic order that is given, and can change much with that order. The plasma energy and colour can be far off if the moments are false. The 4f electrons of Tb are held in the core, so every transition from or to them is missing.", "The lowest plasmon is taken as the first energy at which ε₁ rises through zero with an ε₂ under 2, or under 5 if that zero is sharp. The strongest peak of energy loss can lie far higher. Over 8 eV ε₁ often grazes zero, so the plasmon can be many eV wide, and another zero could have counted. Its energy hasn't been tested against measurement.", "The remaining notes are on the crystal's structure and ground state.", "Tb is calculated as trivalent, with its 4f electrons held in the core, so their moment and levels are left out. Its PAW file is pslibrary's, regenerated with an added f projector that was set by agreement with VASP.", "r²SCAN can give a metal moments that are too large, or that the real one lacks, and can choose the wrong order."], "structure": {"origin_choice": 2, "cell": {"a": 4.044, "c": 7.764}, "sites": [["Tb", "2c", 0.25, 0.25, 0.3484], ["Ti", "2a", 0.75, 0.25, 0], ["Ge", "2c", 0.25, 0.25, 0.7601]], "relaxed_in": "r²SCAN", "starting_structure": "a measured one from the Crystallography Open Database"}, "values": {"unscreened_plasma_energy_of_free_electrons_eV": 2.79, "least_unscreened_plasma_energy_over_polarisations_eV": 1.78, "polarisation_of_plasmon_and_onset": "across c", "lowest_plasmon_eV": 15.6, "interband_onset_eV": null, "reflectance_percent": {"450 nm": 49, "550 nm": 45, "633 nm": 47, "650 nm": 46}, "permittivity_at_633_nm": {"ε1": 9.4, "ε2": 19}, "dip_in_reflectance": {"wavelength_nm": 740, "reflectance_percent": 42}, "interband_ε2": {"0.5 eV": 15, "0.75 eV": 16, "1 eV": 16, "1.25 eV": 22, "1.5 eV": 17, "2 eV": 19, "3 eV": 12, "5 eV": 8.4}, "colour_CIELAB": {"L*": 74, "a*": 2, "b*": -3, "C*": 4}, "sunlight_absorbed_by_an_opaque_piece_percent": 53, "daylight_through_a_10_nm_film_percent": 26, "width_of_hyperbolic_range_eV": 0.0, "absorption_of_a_small_sphere_in_water_um2_per_um3": {"400 to 700 nm": 14, "700 to 1350 nm": 5.3}, "mean_interband_ε2_from_800_to_2500_nm": 18}, "ground_state": {"method": "r²SCAN", "program": "our DFT code", "energy_above_hull_meV_per_atom": 0, "magnetic_order_without_4f_moments": "ferromagnetic"}, "notes_on_the_results": {"notes": ["The free electrons' plasma energy is 2.79 eV (3.2 across c and 1.8 along c). The plasmon is given for light polarised across c, where the crystal conducts best. That polarisation's ε₁ first rises through zero at 0.64 eV, but with an ε₂ of 20 that is too damped to count as a plasmon. The lowest zero that is sharp, or has little loss, is the plasmon at 15.60 eV.", "Up to 8 eV, the mean ε₂ of the transitions between bands has local peaks of 23 at 1.3 eV, 20 at 2.5 eV and 11 at 6.9 eV. For light polarised across c, the ε₂ of the transitions between bands is already over 1 at 0.3 eV, the lowest energy that is looked at, so no onset is given. A clear window, in which it stays under 1 just above the plasmon, is looked for only where the plasmon lies under 5 eV.", "At 633 nm, depending on the polarisation, it reflects 49% across c and 44% along c, a contrast of 6 points by the unrounded values.", "Between 0.5 and 5 eV, a small sphere of it in water absorbs with its most prominent peak at 1.60 eV, where its cross-section for each volume is 8.2 μm² per μm³ and ε is 1.7 + 14i for the polarisation that absorbs most. By 5 eV that cross-section has risen further, to 49. The sphere's plasmon needs ε₁ near −3.5 and a small ε₂.", "From 2.61 eV to 3.28 eV, ε₁ is negative for one polarisation and positive for another, and that is the widest of several such stretches. But to count as hyperbolic it has to be larger in size than ε₂ in both, and no such range is 0.05 eV wide. Within that stretch it comes nearest at 2.67 eV, where ε is −2.6 + 19i across c and 1.8 + 14i along c."]}, "run_times": {"this_property": ["Our DFT code, r²SCAN single point with independent-particle optics (6 atoms, 784 k-points, 57 empty bands, spin-polarised): 36 min on 4 vCPUs (AMD EPYC)."]}}